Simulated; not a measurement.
{"formula": "C5H4MnN2O5", "space_group": "P2_1", "property": "refractive index and optical absorption", "method": {"name": "r²SCAN+rVV10 by independent particles, moved to HSE06's gap, without excitons, local fields, phonons or spin–orbit coupling", "program": "dft", "known_error": "We have no test on magnets, and in our tests on 54 other crystals with direct gaps over 1.2 eV, it missed the refractive index measured below the gap by 3% on average."}, "notes": ["In a magnet one shift for all transitions is crude, and those within an ion's own shell, which colour many such crystals, are missing. Local fields would lower the index and the absorption most for light polarised perpendicular to its layers. In our tests on four layered semiconductors, that index less the one within the layers was 0.2 to 0.6 too high, so a large birefringence may be half the real one, and a small one many times too small or of the wrong sign.", "The onsets share the error of HSE06's gap. In our tests on eight chalcogenides of divalent manganese, HSE06 missed the measured gap by 0.3 eV on average, and was about 1 eV too narrow in the one oxide.", "Coordinates of k are in the reciprocal axes of the conventional cell.", "The remaining notes are on the crystal's structure and ground state.", "Without a U, the gap in r²SCAN+rVV10 of a compound with moments on an open d shell can be several times too narrow.", "r²SCAN+rVV10 can choose the wrong magnetic order, or give one to a crystal that really has none."], "structure": {"cell": {"a": 7.035, "b": 7.152, "c": 7.728, "beta": 117.66}, "sites": [["Mn", "2a", 0.2183, -0.002, 0.3438], ["C", "2a", 0.0667, 0.3241, 0.044], ["C", "2a", 0.1184, 0.7422, 0.6193], ["C", "2a", 0.147, 0.8213, 0.9644], ["C", "2a", 0.2211, 0.7885, 0.8292], ["C", "2a", 0.4916, 0.8503, 0.1183], ["O", "2a", 0.0657, 0.1718, 0.4623], ["O", "2a", 0.0778, 0.3928, 0.8994], ["O", "2a", 0.2295, 0.2571, 0.1918], ["O", "2a", 0.231, 0.7757, 0.5328], ["O", "2a", 0.4559, 0.5325, 0.4479], ["N", "2a", 0.3177, 0.8616, 0.1418], ["N", "2a", 0.4394, 0.8099, 0.9316], ["H", "2a", 0.3552, 0.6127, 0.4688], ["H", "2a", 0.3447, 0.3654, 0.7693], ["H", "2a", 0.3747, 0.4299, 0.3621], ["H", "2a", 0.4531, 0.2929, 0.1228]], "relaxed_in": "r²SCAN+rVV10", "starting_structure": "a measured one from the Crystallography Open Database"}, "values": {"refractive_index_at_long_wavelengths": 1.73, "electronic_permittivity": 2.99, "refractive_index_at_589_nm": 1.77, "refractive_index_at_589_nm_by_polarisation": {"along b": 1.59, "at 46° from a": 1.8, "at 19° from c": 1.9}, "birefringence_at_long_wavelengths": 0.286, "birefringence_at_589_nm": 0.316, "abbe_number": 22, "onset_of_direct_absorption_at_1_per_μm_eV": 3.55, "onset_above_band_gap_eV": 0.04, "onset_of_direct_absorption_at_10_per_μm_eV": 3.79, "direct_absorption_at_589_nm_per_μm": 0, "efficiency_of_an_ideal_solar_cell_0.5_μm_thick_by_direct_absorption_percent": 1.0}, "ground_state": {"method": "r²SCAN+rVV10", "program": "dft", "energy_above_hull_meV_per_atom": 126, "magnetic_order": "antiferromagnetic"}, "notes_on_the_results": {"notes": ["Every transition is moved up by 1.66 eV, which makes the least direct gap 3.55 eV, as in HSE06. The band gap in HSE06 is 3.51 eV, and without phonons nothing is absorbed between the two.", "The transition across r²SCAN+rVV10's least direct gap, at a point near k = (0.48, 0.19, −0.16), is weak: its Kane energy 2|p|²/m is 0.01 eV, as a mean over polarisations. No transition at that point up to 3.0 eV higher has a mean Kane energy of 1 eV.", "The polarisations' onsets lie close together: their spread, from where one reaches 1 per μm to where all do, is 0.03 eV.", "Up to 11 eV, the mean ε₂, smoothed, has 6 peaks, of which the lowest in energy and the most prominent are 1.3 at 3.9 eV, 4.5 at 5.7 eV, 3.4 at 6.9 eV and 1.8 at 9.6 eV."]}, "run_times": {"this_property": ["HSE06 single point with band energies (34 atoms, 3×3×3 k-mesh, bands at 11 k-points, spin-polarised): 2.3 min on 16 vCPUs (AMD EPYC).", "r²SCAN+rVV10 single point with independent-particle optics, 2 runs (34 atoms, 120 k-points, spin-polarised): 2.4 min (1 k-point for the optics, 55 empty bands) and 29 min (94 empty bands) on 16 vCPUs (AMD EPYC).", "Together these used 9.0 vCPU-hours."]}}